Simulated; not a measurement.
{"property": "formation energy and charge levels of a defect in a 2D semiconductor or insulator", "host": "monolayer MoTe₂ (2H)", "formula": "MoTe2", "defect": "Pt on a site of Mo", "symbol": "Pt_Mo", "series": ["Atoms on a site of Mo, in monolayer MoTe₂, with what is put in changing", "Monolayers with Pt on the site of a cation, with the host changing"], "method": "Plane-wave PAW DFT in our DFT code, on a free-standing monolayer that repeats only in its plane, with no symmetry and no vibrations. r²SCAN+rVV10 made 96 rough relaxations in a cell of 36 sites at one k-point, from different sites, remade bonds, random moves and net spins, and from the lowest neutral shapes among 120 relaxations in the learned potential PET-MAD and in another. r²SCAN+rVV10 relaxed the lowest few at each charge in the main cell of 108 sites at Γ, and HSE06, which has no dispersion here, relaxed the lowest few of those, and each charge's shape at the next. r²SCAN+rVV10 also tried HSE06's lowest. rev-vdW-DF2 relaxed only r²SCAN+rVV10's lowest, or failing that HSE06's. Each of these three functionals has its own lattice, which is held. Forces were brought under 0.025 eV/Å. The charges from −2 to +2 were tried. The screened hybrid is a single point on HSE06's structure. It is r²SCAN with a share of exact exchange that follows the sheet's calculated screening, from 5% at short range to 100% at long range. Spin–orbit coupling is only in the values that name it, which are single points with any moment along the normal. Each listed charge's lowest state in the main cell was tested by our DFT code's search for lower electronic states. A charged cell is corrected to a lone defect by our own form of the dielectric-slab correction (after Komsa and others, Phys. Rev. X 4, 031044), with r²SCAN+rVV10's static polarisabilities and the far atoms' potentials. The large cell has 243 sites.", "lab_check_and_known_error": "This kind missed its lab check for levels, sites and ionisation energies, and passed it for the type of doping. The levels were measured by tunnelling in Mo and W dichalcogenides on substrates, while these sheets are free, and are themselves uncertain by 0.1 to 0.35 eV. With spin–orbit shifts added, HSE06's one-electron levels missed 21 measured depths by 0.30 eV on average (14% of the gap, against a mark of 10%), mostly by being shallower, and ordered 87% of clearly different pairs rightly. Its charge transition levels missed 12 by 0.29 eV (15%), the screened hybrid's by 0.27 (14%), and both ordered only 55% rightly. HSE06 had the measured type of doping in 24 of 26 cases, and the site, shape or spin in 10 of 14, some of them measured on thicker crystals, and two hosts' ionisation energies missed by 3% on average. Before doubtful measurements were set aside those were 25 of 29, 10 of 15 and, for three hosts, 6%. No formation energy was checked against a measurement. In r²SCAN+rVV10, and mostly in Mo and W dichalcogenides, a cell about twice as large moved formation energies and levels by 0.02 eV on average (under 1% of the mean energy or gap), though a shallow carrier's can move by 0.2. In that functional VASP repeated 49 formation energies to 0.02 eV on average (0.7% of their mean size), and 99 levels to under 0.01 eV (0.3% of the gap). In 59 cases from across this kind, a search with three times the starts found an HSE06 state that was over 0.1 eV lower (4% of a typical gap) at 10 of 195 charges, by up to 0.85 eV, though at none in a Mo or W dichalcogenide.", "definitions": "A defect counts as named while its guests stay near their sites and no other atom leaves its own by most of a bond. Other defects of the same atoms, such as swaps, weren't searched in full. Charge transition levels are thermodynamic, between the lowest shapes and spins found at each charge, and include the weakly screened energy of charging a sheet in vacuum. Of the band gaps, only the screened hybrid's and G₀W₀'s have that energy too, so a level just beyond another method's edge (a negative depth) can be inside a free sheet's gap. The screened hybrid's depths can be a few tenths of an eV too large, as its gap is mostly wider than G₀W₀'s and lacks spin–orbit coupling. A substrate or a dielectric would narrow the gap, and make donors and acceptors shallower. A carrier spreads over the cell if its mean weight on the outer half of the atoms is over 60% of that on all. A charge that is only such a carrier isn't counted, and a method that doesn't hold a charge has no value for its levels. A defect that is positive at mid-gap acts as a donor, and one that is negative as an acceptor, while a neutral one may still be a deep trap. There two charges are given where a level lies within 0.1 eV, and a neutral defect's spread carrier counts as given up. The screening length is 2π times the in-plane polarisability. One-electron levels are Kohn–Sham eigenvalues above that method's valence band, aligned by the far atoms with no charge correction. They're among the ten bands on either side of the last filled one, less those that spread over the cell. Without spin or spin–orbit coupling each holds two electrons. HSE06's solid reservoirs have r²SCAN+rVV10's cells, which are scaled to its own minimum unless they hold layers, chains or molecules. In a limit that is rich in one of the host's elements, the monolayer sets the other's, and no further compound is considered. A method in which the monolayer is unstable against its elements has no such limits. Heights count from the bent sheet, and nearest atoms are in Å from the defect's middle, with z along the normal. Moments are Hirshfeld's. A small v is a vacancy.", "notes": ["HSE06 suits metals poorly, so its formation energies that rest on metallic Pt are less sure, though the levels don't rest on that. In HSE06, r²SCAN+rVV10 and rev-vdW-DF2 that metal has a cohesion of about 4.9, 6.1 and 5.9 eV an atom.", "Pt_Mo(+2) has another spin within 0.05 eV in HSE06, so its spin is undecided.", "Pt_Mo(+2) has opposed moments in HSE06, which favours them, so it may be a broken-symmetry stand-in for the true spin state. Its largest moment is 0.7 μB there, and 0.6 in r²SCAN+rVV10.", "Pt_Mo(+1) is counted, in r²SCAN+rVV10 and the runs that start from it, with a net spin of 3 μB.", "Pt_Mo(+1) has another spin within 0.05 eV in HSE06, so its spin is undecided.", "Pt_Mo(+1) has opposed moments in HSE06, which favours them, so it may be a broken-symmetry stand-in for the true spin state. Its largest moment is 0.8 μB there, and 0.7 in r²SCAN+rVV10.", "Pt_Mo(0) is counted, in r²SCAN+rVV10 and the runs that start from it, with a net spin of 2 μB.", "Pt_Mo(0) has another spin within 0.05 eV in HSE06, so its spin is undecided.", "Pt_Mo(0) has opposed moments in HSE06, which favours them, so it may be a broken-symmetry stand-in for the true spin state. Its largest moment is 0.8 μB there, and 0.8 in r²SCAN+rVV10.", "Pt_Mo(-1) has another spin within 0.05 eV in HSE06, so its spin is undecided.", "Pt_Mo(-1) has opposed moments in HSE06, which favours them, so it may be a broken-symmetry stand-in for the true spin state. Its largest moment is 0.9 μB there, and 0.8 in r²SCAN+rVV10.", "Pt_Mo(-1) ended with other moments in rev-vdW-DF2 than it started with.", "Pt_Mo(-2) has opposed moments in HSE06, which favours them, so it may be a broken-symmetry stand-in for the true spin state. Its largest moment is 0.8 μB there, and 0.6 in r²SCAN+rVV10.", "In the screened hybrid the charge +2 is stable over less than 0.15 eV, which is within the method's error.", "In the screened hybrid the charge -2 is stable over less than 0.15 eV, which is within the method's error."], "host_values": {"lattice_constants_Å": {"HSE06": [3.512], "r²SCAN+rVV10": [3.54], "rev-vdW-DF2": [3.538]}, "bonds_in_HSE06_Å": {"Mo–Te": [2.7]}, "band_gap_eV": {"HSE06": 1.57, "screened hybrid": 1.9, "r²SCAN+rVV10": 1.17, "rev-vdW-DF2": 1.11, "r²SCAN+rVV10 with spin–orbit coupling": 1.04, "G₀W₀ from r²SCAN, on HSE06's structure": 1.67}, "valence_band_from_the_vacuum_eV": {"HSE06": -5.22, "screened hybrid": -5.4, "r²SCAN+rVV10": -5.08, "rev-vdW-DF2": -5.08, "r²SCAN+rVV10 with spin–orbit coupling": -4.95}, "static_screening_length_in_r²SCAN+rVV10_Å": 67.6, "carriers_trapped_by_the_perfect_sheet": {"about": "In the same cells and methods, the sheet with no defect was searched for a pair of holes or of electrons that traps itself, from joined atoms and broken bonds, and in HSE06 for a single carrier, from a few distortions. A positive depth means that they are lower trapped than in the band, and a negative one that the state is metastable. No barrier to trapping was calculated, and none of this was checked against a measurement.", "states": [{"carriers": "an electron", "structure_in_HSE06": "No bond is made or broken. The largest moment is 0.78 μB, on Mo.", "transition": "(0/-1)", "below_the_conduction_band_eV": {"HSE06": -0.06, "screened hybrid": 0.02}}, {"carriers": "two electrons", "structure_in_HSE06": "No bond is made or broken. The largest moment is 0.80 μB, on Mo.", "transition": "(0/-2)", "below_the_conduction_band_eV": {"HSE06": -0.33, "screened hybrid": -0.24}}]}, "formation_energy_eV_per_formula_unit": {"HSE06": -1.0, "r²SCAN+rVV10": -0.66, "rev-vdW-DF2": -0.53}}, "formation_energy_when_neutral_eV": {"caution": "Some of these results are doubtful; see the notes after them.", "from fcc Pt and bcc Mo": {"HSE06": 1.7, "r²SCAN+rVV10": 2.02, "rev-vdW-DF2": 2.14, "r²SCAN+rVV10 in the large cell": 2.0}, "on the two limits": "They are lower bounds, since a guest's own compounds with the host's elements may form first, which can raise them by several eV.", "Mo-rich, with Pt from fcc Pt": {"HSE06": 1.7, "r²SCAN+rVV10": 2.02, "rev-vdW-DF2": 2.14}, "Te-rich, with Pt from fcc Pt": {"HSE06": 0.7, "r²SCAN+rVV10": 1.36, "rev-vdW-DF2": 1.61}, "notes_on_the_results": {"caution": ["At the charge 0, r²SCAN+rVV10 has another shape or spin than HSE06, and rev-vdW-DF2 starts from that."]}}, "charge_with_the_Fermi_level_at_mid_gap": {"HSE06": "0", "screened hybrid": "0", "r²SCAN+rVV10": "0", "rev-vdW-DF2": "0"}, "charges_stable_within_the_gap": {"HSE06": [1, 0, -1], "screened hybrid": [2, 1, 0, -1, -2]}, "charge_transition_levels": [{"transition": "(+2/+1)", "caution": "Some of these results are doubtful; see the notes after them.", "from_the_vacuum_eV": {"HSE06": -5.44, "screened hybrid": -5.37, "r²SCAN+rVV10": -5.41, "rev-vdW-DF2": -5.36, "r²SCAN+rVV10 with spin–orbit coupling": -5.38, "r²SCAN+rVV10 in the large cell": -5.44}, "above_the_valence_band_eV": {"HSE06": -0.22, "screened hybrid": 0.03, "r²SCAN+rVV10": -0.34, "rev-vdW-DF2": -0.28, "r²SCAN+rVV10 with spin–orbit coupling": -0.44, "r²SCAN+rVV10 in the large cell": -0.36}, "below_the_conduction_band_eV": {"HSE06": 1.79, "screened hybrid": 1.87, "r²SCAN+rVV10": 1.51, "rev-vdW-DF2": 1.39, "r²SCAN+rVV10 with spin–orbit coupling": 1.48, "r²SCAN+rVV10 in the large cell": 1.54}, "notes_on_the_results": {"caution": ["At the charge +1, r²SCAN+rVV10 has another shape or spin than HSE06, and rev-vdW-DF2 starts from that."]}}, {"transition": "(+1/0)", "from_the_vacuum_eV": {"HSE06": -4.93, "screened hybrid": -4.85, "r²SCAN+rVV10": -4.85, "rev-vdW-DF2": -4.87, "r²SCAN+rVV10 with spin–orbit coupling": -4.83, "r²SCAN+rVV10 in the large cell": -4.85}, "above_the_valence_band_eV": {"HSE06": 0.29, "screened hybrid": 0.55, "r²SCAN+rVV10": 0.22, "rev-vdW-DF2": 0.21, "r²SCAN+rVV10 with spin–orbit coupling": 0.11, "r²SCAN+rVV10 in the large cell": 0.22}, "below_the_conduction_band_eV": {"HSE06": 1.28, "screened hybrid": 1.35, "r²SCAN+rVV10": 0.95, "rev-vdW-DF2": 0.9, "r²SCAN+rVV10 with spin–orbit coupling": 0.92, "r²SCAN+rVV10 in the large cell": 0.95}, "notes_on_the_results": {"caution": ["At the charge +1, r²SCAN+rVV10 has another shape or spin than HSE06, and rev-vdW-DF2 starts from that. At the charge 0, r²SCAN+rVV10 has another shape or spin than HSE06, and rev-vdW-DF2 starts from that."]}}, {"transition": "(0/-1)", "caution": "Some of these results are doubtful; see the notes after them.", "from_the_vacuum_eV": {"HSE06": -4.13, "screened hybrid": -4.13, "r²SCAN+rVV10": -4.22, "rev-vdW-DF2": -4.36, "r²SCAN+rVV10 with spin–orbit coupling": -4.22, "r²SCAN+rVV10 in the large cell": -4.22}, "above_the_valence_band_eV": {"HSE06": 1.08, "screened hybrid": 1.27, "r²SCAN+rVV10": 0.86, "rev-vdW-DF2": 0.72, "r²SCAN+rVV10 with spin–orbit coupling": 0.73, "r²SCAN+rVV10 in the large cell": 0.86}, "below_the_conduction_band_eV": {"HSE06": 0.49, "screened hybrid": 0.64, "r²SCAN+rVV10": 0.31, "rev-vdW-DF2": 0.39, "r²SCAN+rVV10 with spin–orbit coupling": 0.31, "r²SCAN+rVV10 in the large cell": 0.32}, "notes_on_the_results": {"caution": ["At the charge 0, r²SCAN+rVV10 has another shape or spin than HSE06, and rev-vdW-DF2 starts from that."]}}, {"transition": "(-1/-2)", "from_the_vacuum_eV": {"HSE06": -3.6, "screened hybrid": -3.63, "r²SCAN+rVV10": -3.68, "rev-vdW-DF2": -3.73, "r²SCAN+rVV10 with spin–orbit coupling": -3.66, "r²SCAN+rVV10 in the large cell": -3.68}, "above_the_valence_band_eV": {"HSE06": 1.61, "screened hybrid": 1.77, "r²SCAN+rVV10": 1.4, "rev-vdW-DF2": 1.35, "r²SCAN+rVV10 with spin–orbit coupling": 1.28, "r²SCAN+rVV10 in the large cell": 1.39}, "below_the_conduction_band_eV": {"HSE06": -0.04, "screened hybrid": 0.13, "r²SCAN+rVV10": -0.23, "rev-vdW-DF2": -0.24, "r²SCAN+rVV10 with spin–orbit coupling": -0.24, "r²SCAN+rVV10 in the large cell": -0.22}, "notes_on_the_results": {"caution": ["In HSE06 and the screened hybrid the perfect sheet's own level for trapped electrons is deeper than this one or within 0.2 eV of it, so in this step the defect holds them little better, if at all."]}}], "agreement_of_the_methods": "HSE06, r²SCAN+rVV10 and rev-vdW-DF2 agree on the sign of the formation energy from the elements, and span 0.44 eV, or 21% of the largest. HSE06, screened hybrid, r²SCAN+rVV10 and rev-vdW-DF2 agree on its charge at mid-gap. From the vacuum, the 4 functionals' (+2/+1) levels span 0.08 eV, or 5% of HSE06's gap. From the vacuum, the 4 functionals' (+1/0) levels span 0.08 eV, or 5% of HSE06's gap. From the vacuum, the 4 functionals' (0/-1) levels span 0.23 eV, or 15% of HSE06's gap. From the vacuum, the 4 functionals' (-1/-2) levels span 0.13 eV, or 8% of HSE06's gap.", "states": [{"charge": 2, "method": "HSE06", "net_spin_μB": 0, "structure": "One Pt lies 0.30 Å sideways from a site of Mo, with 6 Te at 2.66 (×4) and 2.75 (×2) Å and 2 Mo at 3.31 Å.", "largest_moments_μB": ["Mo -0.66", "Mo 0.66", "Mo 0.39", "Mo -0.38", "Mo 0.17", "Mo -0.17", "Mo 0.11"], "Bader_charges_e": ["Pt -0.63"], "one_electron_levels_in_the_gap_eV": {"HSE06": ["0.94: up, empty, 65% on Mo, 30% on Te", "0.98: up, empty, 60% on Mo, 32% on Te, 8% on Pt", "1.37: up, empty, 72% on Te, 16% on Pt, 12% on Mo", "1.42: up, empty, 74% on Mo, 24% on Te", "1.52: up, empty, 67% on Mo, 33% on Te", "1.56: up, empty, 64% on Te, 18% on Mo, 18% on Pt", "0.93: down, empty, 65% on Mo, 30% on Te", "0.98: down, empty, 60% on Mo, 32% on Te, 8% on Pt", "1.37: down, empty, 72% on Te, 16% on Pt, 12% on Mo", "1.42: down, empty, 74% on Mo, 24% on Te", "1.52: down, empty, 67% on Mo, 33% on Te", "1.56: down, empty, 64% on Te, 18% on Mo, 18% on Pt"], "r²SCAN+rVV10 with spin–orbit coupling": ["0.43 (×2): empty", "0.50 (×2): empty", "0.84 (×2): empty", "0.93 (×2): empty", "1.04 (×2): empty"]}, "charge_correction_eV": 2.58, "nearest_atoms": ["Pt 0.00 0.00 0.00", "Te 0.00 2.23 -1.60", "Te 0.00 2.23 1.60", "Te 1.88 -0.71 1.74", "Te 1.88 -0.71 -1.73", "Te -1.89 -0.71 1.73", "Te -1.88 -0.71 -1.73", "Mo 1.81 -2.77 0.00", "Mo -1.81 -2.77 0.00", "Mo -1.87 3.43 0.00", "Mo 1.87 3.44 0.00", "Mo 3.71 0.34 0.00", "Mo -3.71 0.34 0.00", "Te 0.00 -3.74 1.79", "Te 0.00 -3.74 -1.79"], "next_states_found": [{"higher_by_eV": {"HSE06": 0.0}, "net_spin_μB": 2, "structure": "One Pt lies 0.30 Å sideways from a site of Mo, with 6 Te at 2.66 (×4) and 2.75 (×2) Å and 2 Mo at 3.31 Å."}, {"higher_by_eV": {"HSE06": 0.25}, "net_spin_μB": 0, "structure": "One Pt lies 0.36 Å sideways from a site of Mo, with 6 Te at 2.62 (×2) and 2.73 (×4) Å and 2 Mo at 3.26 Å."}]}, {"charge": 1, "method": "HSE06", "net_spin_μB": 1, "structure": "One Pt lies 0.33 Å sideways from a site of Mo, with 6 Te at 2.64 (×2), 2.66 (×2) and 2.75 (×2) Å and 2 Mo at 3.26 and 3.33 Å.", "largest_moments_μB": ["Mo -0.82", "Mo 0.75", "Mo 0.71", "Mo 0.35", "Mo 0.14", "Mo -0.11", "Mo -0.11"], "Bader_charges_e": ["Pt -0.62"], "one_electron_levels_in_the_gap_eV": {"HSE06": ["0.17: up, filled, 64% on Mo, 33% on Te", "1.03: up, empty, 58% on Mo, 34% on Te, 8% on Pt", "1.41 (×2): up, empty, 50% on Te, 42% on Mo, 9% on Pt", "0.10: down, filled, 67% on Mo, 31% on Te", "1.01: down, empty, 68% on Mo, 27% on Te, 5% on Pt", "1.12: down, empty, 54% on Mo, 37% on Te, 9% on Pt", "1.45: down, empty, 73% on Te, 15% on Pt, 12% on Mo"], "r²SCAN+rVV10 with spin–orbit coupling": ["0.02: filled", "0.13: filled", "0.57: empty", "0.64: empty", "0.69: empty", "0.76: empty", "0.96: empty", "1.01 (×2): empty"]}, "charge_correction_eV": 0.66, "nearest_atoms": ["Pt 0.00 0.00 0.00", "Te 1.98 -1.05 -1.59", "Te 1.98 -1.05 1.59", "Te -1.53 -1.24 1.76", "Te -1.53 -1.24 -1.76", "Te 0.39 2.01 1.71", "Te 0.39 2.01 -1.71", "Mo -3.26 -0.15 0.00", "Mo -1.45 3.00 0.00", "Mo 2.11 -3.28 0.00", "Mo -1.52 -3.32 0.00", "Mo 4.01 -0.12 0.00", "Mo 2.18 3.16 0.00", "Te -3.18 1.91 1.79", "Te -3.18 1.91 -1.78"], "next_states_found": [{"higher_by_eV": {"HSE06": 0.01}, "net_spin_μB": 3, "structure": "One Pt lies 0.27 Å sideways from a site of Mo, with 6 Te at 2.64 (×2), 2.68 (×2) and 2.75 (×2) Å and 2 Mo at 3.31 and 3.43 Å."}]}, {"charge": 0, "method": "HSE06", "net_spin_μB": 0, "structure": "One Pt lies 0.37 Å sideways from a site of Mo, with 6 Te at 2.64 (×4) and 2.76 (×2) Å and 2 Mo at 3.26 Å. Of the host's atoms, these have drawn together: Te–Te from 3.57 to 3.13 Å.", "largest_moments_μB": ["Mo 0.85", "Mo -0.84", "Mo -0.77", "Mo 0.76", "Mo 0.09", "Mo -0.09", "Mo 0.07"], "Bader_charges_e": ["Pt -0.61"], "one_electron_levels_in_the_gap_eV": {"HSE06": ["0.09: up, filled, 66% on Mo, 31% on Te", "0.18: up, filled, 64% on Mo, 33% on Te", "1.21: up, empty, 56% on Mo, 35% on Te, 9% on Pt", "1.50: up, empty, 74% on Te, 14% on Pt, 12% on Mo", "0.09: down, filled, 66% on Mo, 31% on Te", "0.18: down, filled, 64% on Mo, 33% on Te", "1.21: down, empty, 56% on Mo, 35% on Te, 9% on Pt", "1.50: down, empty, 74% on Te, 14% on Pt, 12% on Mo"], "r²SCAN+rVV10 with spin–orbit coupling": ["0.12: filled", "0.19 (×2): filled", "0.68: empty", "0.87 (×2): empty", "1.02 (×2): empty"]}, "nearest_atoms": ["Pt 0.00 0.00 0.00", "Te 0.00 2.28 1.56", "Te 0.00 2.28 -1.56", "Te 1.90 -0.63 1.73", "Te 1.90 -0.63 -1.73", "Te -1.90 -0.63 1.73", "Te -1.90 -0.63 -1.73", "Mo -1.82 -2.71 0.00", "Mo 1.82 -2.71 0.00", "Mo -1.83 3.59 0.00", "Mo 1.83 3.59 0.00", "Mo 3.78 0.33 0.00", "Mo -3.78 0.33 0.00", "Te 0.00 -3.66 1.78", "Te 0.00 -3.66 -1.78"], "next_states_found": [{"higher_by_eV": {"HSE06": 0.01}, "net_spin_μB": 2, "structure": "One Pt lies 0.34 Å sideways from a site of Mo, with 6 Te at 2.65 (×4) and 2.77 (×2) Å and 2 Mo at 3.29 Å. Of the host's atoms, these have drawn together: Te–Te from 3.57 to 3.14 Å. Its moments are opposed (a broken-symmetry state), so this isn't a true gap between multiplets."}, {"higher_by_eV": {"HSE06": 0.08}, "net_spin_μB": 4, "structure": "One Pt lies 0.32 Å sideways from a site of Mo, with 6 Te at 2.65 (×4) and 2.77 (×2) Å and 2 Mo at 3.31 Å. Of the host's atoms, these have drawn together: Te–Te from 3.57 to 3.14 Å."}]}, {"charge": -1, "method": "HSE06", "net_spin_μB": 1, "structure": "One Pt lies 0.22 Å along the normal and 0.72 Å sideways from a site of Mo, with 5 Te at 2.60 (×4) and 2.75 Å and 2 Mo at 3.03 Å. From it, that site's other neighbours are 1 Te at 3.64 Å.", "largest_moments_μB": ["Mo 0.92", "Mo 0.90", "Mo -0.77", "Mo 0.74", "Te -0.54", "Mo 0.21", "Te -0.16"], "Bader_charges_e": ["Pt -0.57"], "one_electron_levels_in_the_gap_eV": {"HSE06": ["0.04: up, filled, 68% on Mo, 30% on Te", "0.15: up, filled, 66% on Mo, 32% on Te", "0.22: up, filled, 65% on Mo, 31% on Te", "1.17: up, empty, 76% on Te, 21% on Mo", "1.55: up, empty, 61% on Mo, 35% on Te", "0.06: down, filled, 53% on Mo, 43% on Te", "0.28: down, filled, 53% on Mo, 42% on Te", "1.35: down, empty, 61% on Mo, 31% on Te, 7% on Pt", "1.48: down, empty, 63% on Mo, 34% on Te"], "r²SCAN+rVV10 with spin–orbit coupling": ["0.03: filled", "0.22 (×2): filled", "0.26: filled", "0.64: empty", "0.83: empty", "0.96: empty"]}, "charge_correction_eV": 0.63, "nearest_atoms": ["Pt 0.00 0.00 -0.24", "Te -2.18 -1.28 -1.34", "Te 1.29 -1.56 -1.87", "Te -0.67 1.90 -1.89", "Te -0.67 1.72 1.61", "Te 1.13 -1.46 1.61", "Te -2.54 -1.50 1.88", "Mo 2.99 -0.44 -0.09", "Mo 1.14 2.80 -0.10", "Te 2.90 1.66 -1.85", "Mo -2.50 -3.56 0.12", "Mo -4.34 -0.49 0.12", "Mo 1.29 -3.61 -0.04", "Mo -2.41 2.96 -0.05", "Te 2.86 1.64 1.67"], "next_states_found": [{"higher_by_eV": {"HSE06": 0.05}, "net_spin_μB": 3, "structure": "One Pt lies 0.23 Å along the normal and 0.71 Å sideways from a site of Mo, with 5 Te at 2.60 (×4) and 2.75 Å and 2 Mo at 3.03 Å. From it, that site's other neighbours are 1 Te at 3.69 Å. Its moments are opposed (a broken-symmetry state), so this isn't a true gap between multiplets."}, {"higher_by_eV": {"HSE06": 0.08}, "net_spin_μB": 1, "structure": "One Pt lies 0.16 Å sideways from a site of Mo, with 6 Te at 2.66 (×4) and 2.70 (×2) Å. Its moments are opposed (a broken-symmetry state), so this isn't a true gap between multiplets."}]}, {"charge": -2, "method": "HSE06", "net_spin_μB": 0, "structure": "One Pt lies 0.30 Å along the normal and 0.77 Å sideways from a site of Mo, with 5 Te at 2.59 (×4) and 2.72 Å and 2 Mo at 3.00 Å. From it, that site's other neighbours are 1 Te at 3.90 Å. The sheet bends by 0.1 Å across the cell.", "largest_moments_μB": ["Mo 0.79", "Mo 0.79", "Mo -0.77", "Mo -0.77", "Mo -0.14", "Mo -0.10", "Mo -0.10"], "Bader_charges_e": ["Pt -0.57"], "one_electron_levels_in_the_gap_eV": {"HSE06": ["0.19: up, filled, 68% on Mo, 31% on Te", "0.35: up, filled, 61% on Mo, 33% on Te, 6% on Pt", "0.53: up, filled, 72% on Te, 26% on Mo", "1.49: up, empty, 57% on Mo, 37% on Te, 6% on Pt", "0.17: down, filled, 62% on Mo, 37% on Te", "0.34: down, filled, 63% on Mo, 35% on Te", "0.57: down, filled, 66% on Te, 31% on Mo", "1.47: down, empty, 52% on Mo, 39% on Te, 8% on Pt"], "r²SCAN+rVV10 with spin–orbit coupling": ["0.22 (×2): filled", "0.29: filled", "0.33: filled", "0.42: filled", "0.45: filled", "1.00 (×2): empty"]}, "charge_correction_eV": 2.6, "nearest_atoms": ["Pt 0.00 0.00 -0.34", "Te -2.19 -1.27 -1.34", "Te 1.05 -1.45 1.53", "Te -0.73 1.63 1.53", "Te -0.74 1.90 -1.94", "Te 1.28 -1.59 -1.95", "Mo 2.96 -0.46 -0.14", "Mo 1.08 2.79 -0.14", "Te -2.65 -1.53 2.08", "Te 2.85 1.65 -1.88", "Mo -4.33 -0.46 0.15", "Mo -2.56 -3.52 0.15", "Mo 1.25 -3.62 -0.07", "Mo -2.51 2.89 -0.07", "Te 2.80 1.61 1.63"], "next_states_found": [{"higher_by_eV": {"HSE06": 0.08}, "net_spin_μB": 2, "structure": "One Pt lies 0.30 Å along the normal and 0.77 Å sideways from a site of Mo, with 5 Te at 2.59 (×4) and 2.72 Å and 2 Mo at 3.00 Å. From it, that site's other neighbours are 1 Te at 3.92 Å. The sheet bends by 0.2 Å across the cell. Its moments are opposed (a broken-symmetry state), so this isn't a true gap between multiplets."}, {"higher_by_eV": {"HSE06": 0.11}, "net_spin_μB": 4, "structure": "One Pt lies 0.30 Å along the normal and 0.76 Å sideways from a site of Mo, with 5 Te at 2.59 (×4) and 2.74 Å and 2 Mo at 3.01 Å. From it, that site's other neighbours are 1 Te at 3.94 Å. The sheet bends by 0.2 Å across the cell."}]}], "lowest_neutral_shapes_of_the_search": [{"method": "r²SCAN+rVV10, roughly, in the small cell", "above_the_lowest_eV": 0.0, "net_spin_μB": 2, "structure": "One Pt lies 0.24 Å sideways from a site of Mo, with 6 Te at 2.66 (×4) and 2.75 (×2) Å and 2 Mo at 3.40 and 3.43 Å."}, {"method": "r²SCAN+rVV10, roughly, in the small cell", "above_the_lowest_eV": 0.1, "net_spin_μB": 2, "structure": "One Pt lies 0.27 Å along the normal and 0.69 Å sideways from a site of Mo, with 5 Te at 2.61 (×2), 2.64 (×2) and 2.72 Å and 2 Mo at 3.06 Å. From it, that site's other neighbours are 1 Te at 3.77 Å."}, {"method": "r²SCAN+rVV10, roughly, in the small cell", "above_the_lowest_eV": 0.17, "net_spin_μB": 0, "structure": "One Pt lies 0.26 Å along the normal and 0.66 Å sideways from a site of Mo, with 5 Te at 2.62 (×3), 2.63 and 2.75 Å and 2 Mo at 2.99 and 3.16 Å. From it, that site's other neighbours are 1 Te at 3.77 Å."}, {"method": "r²SCAN+rVV10, roughly, in the small cell", "above_the_lowest_eV": 0.25, "net_spin_μB": 4, "structure": "One Pt lies 0.16 Å along the normal and 0.66 Å sideways from a site of Mo, with 5 Te at 2.63 (×4) and 2.83 Å and 2 Mo at 3.06 and 3.08 Å. From it, that site's other neighbours are 1 Te at 3.48 Å."}], "run_times": ["r²SCAN+rVV10 single point in our DFT code (36 atoms): 14 s on 4 vCPUs (AMD EPYC).", "r²SCAN+rVV10 rough relaxations of the search, up to eight in turn, in our DFT code, 24 runs (36 atoms): 31 to 1,100 s each on 4 vCPUs (AMD EPYC, Intel Xeon).", "relaxations with a learned potential, and not DFT (36 atoms): 7 s on one shared H100.", "relaxations with the learned potential PET-MAD, and not DFT (36 atoms): 73 s on 16 vCPUs (AMD EPYC).", "r²SCAN+rVV10 single point in our DFT code, 7 runs (108 atoms): 46 to 437 s each on 16 vCPUs (AMD EPYC, Intel Xeon).", "r²SCAN+rVV10 relaxation in our DFT code, 20 runs (108 atoms): 140 to 2,146 s each on 16 vCPUs (AMD EPYC, Intel Xeon).", "HSE06 single point in our DFT code (108 atoms): 14 s on one H100.", "HSE06 relaxation in our DFT code, 24 runs (108 atoms): 12 to 44 s each on one H200.", "HSE06 search for a lower electronic state in our DFT code, 5 runs (108 atoms): 45 to 51 s each on one H200.", "r²SCAN+rVV10 search for a lower electronic state in our DFT code, 5 runs (108 atoms): 459 to 846 s each on 16 vCPUs (AMD EPYC, Intel Xeon).", "screened hybrid single point in our DFT code (108 atoms): 43 s on one H200.", "screened hybrid single point with a search for a lower electronic state in our DFT code, in which at least one calculation stopped for want of memory (108 atoms): 3,686 s on 16 vCPUs (Intel Xeon).", "screened hybrid single point with a search for a lower electronic state in our DFT code (108 atoms): 3,601 s on 60 vCPUs (AMD EPYC).", "rev-vdW-DF2 single point in our DFT code (108 atoms): 26 s on 16 vCPUs (AMD EPYC).", "rev-vdW-DF2 relaxation with a search for a lower electronic state in our DFT code, 5 runs (108 atoms): 199 to 357 s each on 16 vCPUs (AMD EPYC, Intel Xeon).", "r²SCAN+rVV10 spin–orbit single point in our DFT code (108 atoms): 17 s on one H100.", "r²SCAN+rVV10 spin–orbit single point with a search for a lower electronic state in our DFT code, in which at least one calculation stopped for want of memory (108 atoms): 4,692 s on 32 vCPUs (Intel Xeon).", "r²SCAN+rVV10 spin–orbit single point with a search for a lower electronic state in our DFT code (108 atoms): 1,493 s on 60 vCPUs (AMD EPYC).", "r²SCAN+rVV10 single point in our DFT code (243 atoms): 19 s on one H200.", "r²SCAN+rVV10 relaxation in our DFT code, in which at least one calculation stopped for want of memory (243 atoms): 784 s on 32 vCPUs (Intel Xeon).", "r²SCAN+rVV10 relaxation in our DFT code (243 atoms): 658 s on 60 vCPUs (AMD EPYC).", "screened hybrid single point with a search for a lower electronic state in our DFT code, 4 runs (108 atoms): 167 to 203 s each on one H200.", "r²SCAN+rVV10 spin–orbit single point with a search for a lower electronic state in our DFT code, 4 runs (108 atoms): 66 to 154 s each on one H200.", "r²SCAN+rVV10 relaxation in our DFT code, 4 runs (243 atoms): 38 to 43 s each on one H200.", "r²SCAN+rVV10 search for a lower electronic state in our DFT code, in which at least one calculation stopped for want of memory, 2 runs (108 atoms): 596 to 1,077 s each on 16 vCPUs (Intel Xeon).", "r²SCAN+rVV10 search for a lower electronic state in our DFT code (108 atoms): 73 s on one H100.", "HSE06 search for a lower electronic state in our DFT code (108 atoms): 1,900 s on 32 vCPUs (AMD EPYC).", "r²SCAN+rVV10 search for a lower electronic state in our DFT code (108 atoms): 58 s on one H200."]}